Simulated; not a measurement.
{"formula": "Nb4VSn2", "space_group": "R-3m", "property": "plasma frequency and Fermi velocity", "method": {"name": "r²SCAN", "program": "The DFT code and BoltzTraP2 26.3.1", "known_error": "In our tests on 28 metals, its plasma frequencies missed the measured ones by 13% in the median and were mostly too high, most of all in the magnets Fe and FeSn, at 1.7 and 2.6 times the measured."}, "notes": ["BoltzTraP2 interpolated the bands from 512 irreducible k-points. The sums over the Fermi surface are at 300 K, without spin–orbit coupling. The plasma frequency is Drude's, unscreened. All electrons are taken to have one mean free path λ, which isn't calculated. Correlations that make electrons heavier are left out.", "These are the figures of the magnetic order that is given, and can change much with that order.", "The remaining notes are on the crystal's structure and ground state.", "r²SCAN can give a metal moments that are too large, or that the real one lacks, and can choose the wrong order."], "structure": {"cell": {"a": 4.733, "c": 20.046}, "sites": [["Nb", "6c", 0, 0, 0.1343], ["Nb", "6c", 0, 0, 0.4311], ["V", "3a", 0, 0, 0], ["Sn", "6c", 0, 0, 0.2787]], "relaxed_in": "r²SCAN", "starting_structure": "a calculated one from the Alexandria database"}, "values": {"plasma_frequency_eV": 2.68, "rms_fermi_velocity_1e5_m_per_s": 3.04, "resistivity_times_mean_free_path_1e-16_ohm_m2": 22.4, "lowest_plasma_frequency_eV": 2.38, "highest_plasma_frequency_eV": 2.82, "resistivity_times_mean_free_path_along_best_axis_1e-16_ohm_m2": 19.6, "resistivity_times_mean_free_path_along_worst_axis_1e-16_ohm_m2": 31.4, "spin_polarisation_of_current_percent": 36}, "ground_state": {"method": "r²SCAN", "program": "dft", "energy_above_hull_meV_per_atom": 96, "magnetic_order": "ferromagnetic"}, "notes_on_the_results": {"notes": ["The plasma frequency is 2.82 eV in the ab plane and 2.38 along c, with a root mean square of 2.68.", "The resistivity times λ is 19.6 × 10⁻¹⁶ Ω m² in the ab plane and 31.4 along c, with a harmonic mean of 22.4.", "The mean plasma frequency is 2.21 eV for the majority spin and 1.51 eV for the minority spin, which add in squares. In these sums the two spins have 0.38 and 0.17 states per eV and atom, with root-mean-square velocities of 3.03 and 3.05 × 10⁵ m/s. With one relaxation time, the current's spin polarisation is 36%, in favour of the majority spin."]}, "run_times": {"this_property": ["r²SCAN single point with band energies, 5 runs (7 atoms, 864 k-points, spin-polarised): from 11 s (bands at 72 k-points) to 47 s (bands at 320 k-points) on 16 vCPUs, summing to 2.3 min.", "BoltzTraP2, band interpolation and Boltzmann transport, 3 runs (7 atoms, 11 bands): from 8 s (72 irreducible k-points) to 11 s (512 irreducible k-points) on 4 vCPUs (Intel Xeon), summing to 29 s.", "Together these used 38 vCPU-minutes."]}}